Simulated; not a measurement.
{"formula": "Na2CoAuH6", "space_group": "P-3m1", "property": "Bader charges", "method": {"name": "r²SCAN, with Bader's analysis of the density", "program": "our DFT code", "known_error": "In our tests on over 100 crystals, our DFT code's and VASP's mean charges of an element differed by 0.01 e in the median, and by about 0.3 e at most, in perchlorates, where our DFT code's match a calculation with all the electrons."}, "notes": ["A Bader charge is not an oxidation state: in a salt it's usually smaller, and in an alloy it also counts how the atoms share the space.", "Our own script averages the atoms' charges, and gives any maximum of the density on a bond between two like atoms of a non-metal or metalloid to those atoms.", "The values leave out spin–orbit coupling.", "The remaining notes are on the crystal's structure and ground state.", "The gap in r²SCAN is typically 20 to 30% too narrow, by our tests.", "With spin–orbit coupling a gap in r²SCAN is usually too narrow, so it needn't be nearer the real one than the gap without.", "r²SCAN puts the magnetic metals Cr, Fe and Co too low in energy beside many of their compounds, so this crystal's energy above the hull may be too high."], "structure": {"cell": {"a": 5.005, "c": 5.055}, "sites": [["Na", "2d", "1/3", "2/3", 0.187], ["Co", "1a", 0, 0, 0], ["Au", "1b", 0, 0, 0.5], ["H", "6i", 0.1482, 0.8518, 0.833]], "relaxed_in": "r²SCAN", "starting_structure": "a calculated one from the Alexandria database"}, "values": {"mean_charges_e": {"Na": 0.86, "Co": 0.33, "Au": -0.12, "H": -0.32}, "mean_basin_volumes_Å3": {"Na": 9.6, "Co": 10.6, "Au": 31.5, "H": 8.1}}, "ground_state": {"method": "r²SCAN", "program": "our DFT code", "energy_above_hull_meV_per_atom": 51, "magnetic_order": "none"}, "run_times": {"this_property": ["Our DFT code, r²SCAN single point with Bader charges (10 atoms, 486 k-points): 19 s on 4 vCPUs (Intel Xeon)."]}}